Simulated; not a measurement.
{"formula": "Mg14SnBi", "space_group": "Amm2", "property": "plasma frequency and Fermi velocity", "method": {"name": "r²SCAN", "program": "The DFT code and BoltzTraP2 26.3.1", "known_error": "In our tests on 28 metals, its plasma frequencies missed the measured ones by 13% in the median and were mostly too high, most of all in the magnets Fe and FeSn, at 1.7 and 2.6 times the measured."}, "notes": ["BoltzTraP2 interpolated the bands from 4904 irreducible k-points. The sums over the Fermi surface are at 300 K, without spin–orbit coupling. The plasma frequency is Drude's, unscreened. All electrons are taken to have one mean free path λ, which isn't calculated. Correlations that make electrons heavier are left out."], "caution": "The crystal's structure or ground state is in some doubt; see the notes after the results.", "values": {"plasma_frequency_eV": 5.17, "rms_fermi_velocity_1e5_m_per_s": 8.07, "resistivity_times_mean_free_path_1e-16_ohm_m2": 15.7, "lowest_plasma_frequency_eV": 4.98, "highest_plasma_frequency_eV": 5.3, "resistivity_times_mean_free_path_along_best_axis_1e-16_ohm_m2": 14.9, "resistivity_times_mean_free_path_along_worst_axis_1e-16_ohm_m2": 16.9}, "structure": {"cell": {"a": 10.381, "b": 6.56, "c": 10.909}, "sites": [["Mg", "2a", 0, 0, -0.0006], ["Mg", "2a", 0, 0, 0.5], ["Mg", "4c", 0.2439, 0, 0.1744], ["Mg", "4c", 0.2486, 0, 0.6737], ["Mg", "4d", 0, 0.2493, 0.7505], ["Mg", "4e", 0.5, 0.2498, 0.2564], ["Mg", "8f", 0.2462, 0.2473, 0.4211], ["Sn", "2b", 0.5, 0, 0.5088], ["Bi", "2b", 0.5, 0, 0.0096]], "relaxed_in": "r²SCAN", "starting_structure": "a calculated one from the Alexandria database"}, "ground_state": {"method": "r²SCAN", "program": "dft", "energy_above_hull_meV_per_atom": 86, "magnetic_order": "none"}, "notes_on_the_results": {"notes": ["The plasma frequency is 5.30 eV along b, 5.22 along a and 4.98 along c, with a root mean square of 5.17. On their own k-mesh, these sums have 0.36 states per eV and atom at the Fermi level.", "The resistivity times λ is 14.9 × 10⁻¹⁶ Ω m² along b, 15.4 along a and 16.9 along c, with a harmonic mean of 15.7.", "The remaining notes are on the crystal's structure and ground state.", "Another structure of this formula, one from the Materials Project in space group P-6m2, lies 25 meV per atom below the crystal."]}, "run_times": {"this_property": ["r²SCAN single point with band energies, 13 runs (16 atoms, 120 k-points): from 13 s (bands at 40 k-points) to 2.5 min (bands at 1,635 k-points) on 16 vCPUs, summing to 13 min.", "BoltzTraP2, band interpolation and Boltzmann transport, 5 runs (16 atoms, 8 bands): from 5 s (40 irreducible k-points) to 19 s (1,679 irreducible k-points) on 4 vCPUs (Intel Xeon), summing to 47 s.", "BoltzTraP2, band interpolation and Boltzmann transport (16 atoms, 8 bands, 4,904 irreducible k-points): 84 s on 32 vCPUs (Intel Xeon).", "Together these used 4.3 vCPU-hours."]}}